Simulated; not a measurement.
{"formula": "RbTa(PO4)2", "space_group": "C2/m", "property": "electric field gradients and quadrupole couplings", "method": {"name": "r²SCAN", "program": "dft", "known_error": "In our tests on 74 crystals, 83 quadrupole couplings of various elements lay typically 10% from the measured ones, and within 25% four times in five, though small ones can be far off."}, "notes": ["The gradients are for atoms at rest. Vzz is the tensor's principal value of largest size. A coupling is the size of eQVzz/h, for the isotope's tabulated quadrupole moment Q (Stone, IAEA, INDC(NDS)-0833, 2021). A site's number counts its element's sites in the structure's order.", "Spin–orbit coupling is left out, which can move the gradients at and beside Ta. In our tests it moved some heavy elements' by next to nothing, and Bi's in Bi₂Se₃ by over half.", "The remaining notes are on the crystal's structure and ground state.", "In a wide-gap oxide of Ti, V, Nb, Ta, Mo or W, the gap in r²SCAN is typically 0 to 15% below the measured edge of absorption, by our tests."], "caution": "Some of these results are doubtful; see the notes after them.", "structure": {"cell": {"a": 8.641, "b": 5.24, "c": 8.418, "beta": 93.38}, "sites": [["Rb", "2a", 0, 0, 0], ["Ta", "2c", 0, 0, 0.5], ["P", "4i", 0.3578, 0, 0.7027], ["O", "4i", 0.2149, 0, 0.5807], ["O", "4i", 0.3182, 0, 0.8708], ["O", "8j", 0.0446, 0.2632, 0.3416]], "relaxed_in": "r²SCAN", "starting_structure": "a calculated one from the Materials Project"}, "values": {"sites": {"Rb": {"Vzz_1e21_V_per_m2": 2.9, "asymmetry": 0.9, "Vzz_axis": "at 85° to its shortest bond (to O)", "isotope": "87Rb", "quadrupole_coupling_size_MHz": 9.36, "highest_NQR_line_MHz": 5.27}, "Ta": {"Vzz_1e21_V_per_m2": -7.12, "asymmetry": 0.78, "isotope": "181Ta", "quadrupole_coupling_size_MHz": 546, "highest_NQR_line_MHz": 109}, "P": {"Vzz_1e21_V_per_m2": -5.63, "asymmetry": 0.14}, "O1": {"Vzz_1e21_V_per_m2": 9.54, "asymmetry": 0.01, "isotope": "17O", "quadrupole_coupling_size_MHz": 5.9, "highest_NQR_line_MHz": 1.77}, "O2": {"Vzz_1e21_V_per_m2": 7.25, "asymmetry": 0.03, "isotope": "17O", "quadrupole_coupling_size_MHz": 4.49, "highest_NQR_line_MHz": 1.35}, "O3": {"Vzz_1e21_V_per_m2": 9.6, "asymmetry": 0.05, "isotope": "17O", "quadrupole_coupling_size_MHz": 5.94, "highest_NQR_line_MHz": 1.78}}}, "ground_state": {"method": "r²SCAN", "program": "dft", "energy_above_hull_meV_per_atom": 0, "magnetic_order": "none"}, "notes_on_the_results": {"notes": ["Where the asymmetry is near 1, Vzz's sign and axis say little."]}, "run_times": {"this_property": ["r²SCAN single point with electric field gradients (12 atoms, 243 k-points): 14 s on 4 vCPUs (AMD EPYC)."]}}